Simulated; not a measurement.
{"formula": "RaNi2S4", "space_group": "P2_1/m", "property": "spin–orbit splittings at the band edges", "method": {"name": "r²SCAN with spin–orbit coupling", "program": "dft", "known_error": "In our tests on 11 semiconductors with no atom heavier than tellurium, r²SCAN's split-off energies were typically 5% under the measured ones (in Carrier and Wei, arXiv:cond-mat/0403409), while its gaps are usually too narrow, and its spin splittings have had only one test against measurement (Sakano et al., arXiv:1205.3005)."}, "notes": ["The bands, and so the gap, were made self-consistent with spin–orbit coupling, with no atom moved.", "The crystal has an inversion, which with time reversal keeps every level twofold, so no band's spins are split.", "Coordinates of k are in the reciprocal axes of the conventional cell.", "The remaining notes are on the crystal's structure and ground state.", "Nearly all the compounds of Ra from which the hull is built are copies of like elements' compounds, so a missing competing phase is likelier than usual."], "values": {"r²SCAN_gap_without_the_coupling_eV": 0.81, "r²SCAN_gap_with_the_coupling_eV": 0.8, "valence_top_at": "near k = (0.42, 0, 0.01)", "conduction_bottom_at": "near k = (0.5, 0.37, −0.5)", "valence_spin_splitting_meV": 0, "valence_spin_splitting_coefficient_α_eV_Å": 0, "conduction_spin_splitting_meV": 0, "conduction_spin_splitting_coefficient_α_eV_Å": 0}, "structure": {"cell": {"a": 6.602, "b": 6.58, "c": 7.232, "beta": 109.94}, "sites": [["Ra", "2e", 0.2759, 0.25, 0.4893], ["Ni", "2a", 0, 0, 0], ["Ni", "2e", 0.5108, 0.25, 0.008], ["S", "2e", 0.0192, 0.25, 0.8028], ["S", "2e", 0.7861, 0.25, 0.518], ["S", "4f", 0.3568, 0.0024, 0.1152]], "relaxed_in": "r²SCAN", "starting_structure": "a guess, made by putting other elements into another crystal's structure, with its cell estimated from like compounds, by learned potentials and a fit to DFT's volumes"}, "ground_state": {"method": "r²SCAN", "program": "dft", "energy_above_hull_meV_per_atom": 24, "magnetic_order": "none"}, "notes_on_the_results": {"notes": ["Without the coupling, neither edge is a threefold level that lies clear of the other bands, so no split-off energy is given.", "The remaining notes are on the crystal's structure and ground state.", "At its size, the gap in r²SCAN is typically 20 to 40% too narrow, by our tests, and can be under half the real one."]}, "run_times": {"this_property": ["r²SCAN+SOC single point with band energies (14 atoms, 48 k-points, with a search for the band edges over many further k-points): 13 min on 16 vCPUs (Intel Xeon)."]}}